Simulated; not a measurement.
{"formula": "MnCoGa2", "space_group": "P4/mmm", "property": "surface energy and work function", "of": {"face": "(1 0 2)", "termination": "Ga, with MnCo at 0.10 Å beneath it as cut"}, "method": {"name": "r²SCAN on a slab", "program": "dft", "known_error": "In our r²SCAN tests on four faces of Fe and Ni, work functions were 0.25 to 1.0 eV too low, and Fe's mean surface energy matched measurement; other magnets' are untested."}, "notes": ["The slab was started in the crystal's magnetic order, and no other was tried at the face.", "The surface stress is rough: in our test on one face of a metal, it went from 0.8 to 1.9 N/m with the mesh and the thickness.", "The moments are sizes, for each element's outermost atoms, however deep those lie. Each is within a sphere whose radius is about 0.4 of its atom's shortest bond, so a change in that bond at the face changes the value by that alone.", "The slab is bare and stoichiometric. A learned potential (PET-OMat) chose its cut and starting positions, from which r²SCAN relaxed it. A reconstruction may have been missed, and no other thickness was tried.", "The remaining notes are on the crystal's structure and ground state.", "r²SCAN puts the magnetic metals Cr, Fe and Co too low in energy beside many of their compounds, so one that has been made can seem unstable, most of all where that element is among its competing phases.", "r²SCAN can give a metal moments that are too large, or that the real one lacks, and can choose the wrong order."], "values": {"surface_energy_J_per_m2": 1.3, "work_function_eV": 4.65, "tensile_surface_stress_averaged_over_directions_N_per_m": 1.9, "outer_atoms_move_out_from_slab_middle_A": {"Ga": 0.12}, "moment_within_spheres_of_topmost_atoms_μB": {"Mn": 3.78, "Co": 1.56}, "their_moment_within_spheres_in_the_crystal_μB": {"Mn": 3.32, "Co": 0.7}}, "structure": {"cell": {"a": 2.808, "c": 6.494}, "sites": [["Mn", "1a", 0, 0, 0], ["Co", "1b", 0, 0, 0.5], ["Ga", "2h", 0.5, 0.5, 0.2746]], "relaxed_in": "r²SCAN", "starting_structure": "a calculated one from the Alexandria database", "slab": {"atoms": 20, "thickness_A": 10.6, "surface_cell": {"a": 2.81, "b": 8.59, "gamma": 90.0}}}, "ground_state": {"method": "r²SCAN", "program": "dft", "energy_above_hull_meV_per_atom": 49, "magnetic_order": "ferrimagnetic"}, "notes_on_the_results": {"notes": ["The cut breaks 16.6 Co–Ga (2.47 Å), 16.6 Mn–Ga (2.67 Å), 8.3 Ga–Ga (2.81 Å), 4.1 Co–Co (2.81 Å) and 4.1 Mn–Mn (2.81 Å) bonds per nm², for the two new faces together."]}, "run_times": {"this_property": ["The learned potential PET-OMat, first guess at the structure, which DFT may not use (4 atoms): 10 s on 4 vCPUs (AMD EPYC).", "The learned potential PET-OMat, screening and relaxations of candidate slabs, 3 runs (at most 96 atoms): from 19 s (1 face) to 88 s (14 faces) on 16 vCPUs (Intel Xeon), summing to 2.3 min.", "r²SCAN relaxation in a fixed cell, 6 runs (spin-polarised, cell with vacuum): from 19 s (8 atoms, 169 k-points, 4 steps) to 69 s (20 atoms, 65 k-points, 7 steps) on 16 vCPUs (AMD EPYC), summing to 4.5 min.", "r²SCAN single point, 6 runs (spin-polarised): from 23 s (8 atoms, 2,000 k-points) to 60 s (16 atoms, 180 k-points, cell with vacuum) on 16 vCPUs (AMD EPYC), summing to 4.8 min.", "r²SCAN single point, 4 runs (spin-polarised): from 35 s (4 atoms, 4,000 k-points) to 89 s (4 atoms, 4,340 k-points) on 4 vCPUs (AMD EPYC), summing to 3.9 min.", "Together these used 3.3 vCPU-hours.", "These runs were for 6 cuts of its faces together."]}}